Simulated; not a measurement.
{"formula": "SnVO4", "space_group": "Cmmm", "property": "band gap", "method": {"name": "HSE06, without phonons or spin–orbit coupling, but for the values that name the coupling", "program": "dft", "known_error": "In our tests on seven magnetic oxides of Ti or V, HSE06's gap was 0.9 to 2.2 eV wider than the measured one."}, "notes": ["The least direct gap is taken within one spin.", "HSE06's band edges were sought on its k-mesh, at points where the ground state's bands lie at or near their edges, and where its own levels pointed to a narrower gap. So a place that symmetry doesn't fix is usually taken from those bands, and is only rough.", "Excitations within a partly filled d shell can absorb light far below this gap.", "That is with the moments along c, and is only an estimate, since a magnet's band edges may be other states in the two methods.", "Coordinates of k are in the reciprocal axes of the conventional cell.", "The remaining notes are on the crystal's structure and ground state.", "r²SCAN+U can choose the wrong magnetic order, or give one to a crystal that really has none.", "A U can give moments to a compound with one d electron that really has none, as it does the metal SrVO₃, and VO₂, whose ions really pair."], "values": {"band_gap_eV": 2.74, "gap_type": "indirect", "valence_top_at": "near k = (0, 1, 0.22)", "conduction_bottom_at": "near k = (0.53, 0, 0.1)", "least_direct_gap_eV": 2.84, "least_direct_gap_at": "near k = (0.76, 0, 0.21)", "band_gap_with_spin_orbit_eV": 2.74, "sizes_of_the_largest_moments_within_atomic_spheres_μB": {"V": 0.82}}, "structure": {"cell": {"a": 6.476, "b": 6.521, "c": 3.107}, "sites": [["Sn", "2a", 0, 0, 0], ["V", "2c", 0.5, 0, 0.5], ["O", "4h", 0.208, 0, 0.5], ["O", "4i", 0, 0.3138, 0]], "relaxed_in": "r²SCAN+U (U = 1 eV on V)", "starting_structure": "a calculated one from the Materials Project"}, "ground_state": {"method": "r²SCAN+U", "program": "dft", "energy_above_hull_meV_per_atom": 24, "band_gap_eV": 1.16, "band_gap_with_spin_orbit_eV": 1.16, "magnetic_order": "ferromagnetic"}, "notes_on_the_results": {"notes": ["Both edges belong to the majority spin.", "Spin–orbit coupling doesn't change the gap in r²SCAN+U on this structure, and so is taken not to change HSE06's."]}, "run_times": {"this_property": ["HSE06 single point with band energies (6 atoms, 128 k-points, bands at 3 k-points, spin-polarised): 15 s on 16 vCPUs (AMD EPYC)."]}}